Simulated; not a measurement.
{"formula": "C15H12ClNO5", "space_group": "P-1", "property": "Bader charges", "method": {"name": "r²SCAN+rVV10, with Bader's analysis of the density", "program": "our DFT code", "known_error": "In our tests on over 100 crystals, our DFT code's and VASP's mean charges of an element differed by 0.01 e in the median, and by about 0.3 e at most, in perchlorates, where our DFT code's match a calculation with all the electrons."}, "notes": ["Sites are numbered by element in the order of the structure's list, and are given only where an element's atoms differ by 0.05 e or more.", "A Bader charge is not an oxidation state: in a salt it's usually smaller, and in an alloy it also counts how the atoms share the space.", "Our own script averages the atoms' charges, and gives any maximum of the density on a bond between two like atoms of a non-metal or metalloid to those atoms.", "The remaining notes are on the crystal's structure and ground state.", "In a crystal of molecules, the gap in r²SCAN+rVV10 was typically 35 to 45% narrower than by G₀W₀ in our tests."], "values": {"mean_charges_e": {"C": 0.19, "H": 0.13, "O": -0.93, "N": 0.39, "Cl": -0.18}, "charges_of_unlike_sites_e": {"C1": -0.07, "C2": -0.03, "C3": 0.04, "C4": 0.09, "C5": -0.04, "C6": 0.97, "C7": 0.01, "C8": 0.23, "C9": -0.05, "C10": -0.04, "C11": -0.05, "C12": 0.0, "C13": 0.07, "C14": -0.03, "C15": 1.72, "H1": 0.07, "H2": 0.13, "H3": 0.07, "H4": 0.07, "H5": 0.09, "H6": 0.1, "H7": 0.06, "H8": 0.07, "H9": 0.11, "H10": 0.12, "H11": 0.06, "H12": 0.66, "O1": -0.48, "O2": -1.22, "O3": -1.21, "O4": -0.49, "O5": -1.23}, "mean_basin_volumes_Å3": {"C": 9.8, "H": 5.6, "O": 17.0, "N": 6.8, "Cl": 26.9}}, "structure": {"cell": {"a": 5.744, "b": 10.329, "c": 11.813, "alpha": 83.31, "beta": 78.29, "gamma": 81.42}, "sites": [["C", "2i", 0.0184, 0.3629, 0.2506], ["C", "2i", 0.0323, 0.5742, 0.3429], ["C", "2i", 0.0531, 0.9977, 0.1818], ["C", "2i", 0.0639, 0.2239, 0.8992], ["C", "2i", 0.0609, 0.7697, 0.4312], ["C", "2i", 0.1524, 0.4706, 0.2663], ["C", "2i", 0.1595, 0.8194, 0.0551], ["C", "2i", 0.1676, 0.0465, 0.7782], ["C", "2i", 0.1782, 0.2276, 0.5132], ["C", "2i", 0.1649, 0.6713, 0.3597], ["C", "2i", 0.2078, 0.422, 0.6017], ["C", "2i", 0.212, 0.9306, 0.0974], ["C", "2i", 0.2293, 0.1554, 0.8172], ["C", "2i", 0.3118, 0.3231, 0.5299], ["C", "2i", 0.3472, 0.7613, 0.9604], ["H", "2i", 0.0423, 0.6901, 0.6657], ["H", "2i", 0.0998, 0.0813, 0.2152], ["H", "2i", 0.1415, 0.5971, 0.7848], ["H", "2i", 0.1347, 0.2957, 0.1927], ["H", "2i", 0.1648, 0.8444, 0.4438], ["H", "2i", 0.2613, 0.1509, 0.4572], ["H", "2i", 0.3139, 0.4953, 0.6152], ["H", "2i", 0.3502, 0.6669, 0.3155], ["H", "2i", 0.3838, 0.9645, 0.0636], ["H", "2i", 0.4028, 0.1871, 0.7833], ["H", "2i", 0.498, 0.3191, 0.4869], ["H", "2i", 0.4795, 0.604, 0.8866], ["O", "2i", 0.2823, 0.8861, 0.6502], ["O", "2i", 0.3514, 0.6348, 0.9536], ["O", "2i", 0.3628, 0.4748, 0.2176], ["O", "2i", 0.4592, 0.9852, 0.3393], ["O", "2i", 0.4848, 0.8295, 0.8967], ["N", "2i", 0.3431, 0.9773, 0.6901], ["Cl", "2i", 0.1528, 0.3607, 0.9403]], "relaxed_in": "r²SCAN+rVV10", "starting_structure": "a measured one from the Crystallography Open Database"}, "ground_state": {"method": "r²SCAN+rVV10", "program": "our DFT code", "energy_above_hull_meV_per_atom": 336, "magnetic_order": "none"}, "run_times": {"this_property": ["Our DFT code, r²SCAN+rVV10 single point with Bader charges (68 atoms, 72 k-points): 35 s on 16 vCPUs (AMD EPYC)."]}}